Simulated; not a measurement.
{"formula": "SrMnPu2N4", "space_group": "Cmcm", "property": "orbital make-up of the electronic states", "method": {"name": "r²SCAN, with Löwdin's projections of the states", "program": "our DFT code", "known_error": "In our tests on 61 crystals, our DFT code and VASP agreed within 0.05 eV on a centre and 1 point on a share nine times in ten, but another choice of orbitals often changes a share by 10 to 60% of itself, and typically moves a centre by 0.1 eV, or by 0.3 for an early metal's d and 0.7 for a metal's p."}, "notes": ["Our DFT code projects the states on free atoms' orbitals, made orthogonal by Löwdin's method, and our own script averages over energy, so counts and shares are approximate.", "A shell's centre is the mean energy of the middle 80% of its filled states, over all its element's atoms, and its marks are the means around their 10% and 90% points. Its count includes its share of the bonds, so a formally empty shell has one too.", "What a shell has below the lowest energy that is counted, as in the 2s bands of N, O and F, is left out, so its count can be short.", "Energies are from the valence-band top, and states are counted down to −12 eV. A shell may have gaps between its marks, so its centre is a mean and needn't be a level. Weight in a distant band can pull a mark far out, and the centre too.", "In reality the 5f states of Pu are much changed by spin–orbit coupling and by correlation, which are left out, so their figures are only a rough guide.", "The shares of the highest filled and the lowest empty state are means over any states that are degenerate with them. Those within 0.3 eV can differ, since a flatter band nearby can outweigh that state.", "The rest of the states lies in shells that aren't named, such as most elements' outer s, or in no orbital, as between the atoms. Most metals' empty p shells aren't projected on, so their neighbours' counts and shares take in part of that weight.", "The empty d shell of Sr is projected on for the shares, and not for the counts.", "The d shells of Sr and Pu are wide enough to take in part of the neighbours' states, so their weight in the filled states can be too high.", "The remaining notes are on the crystal's structure and ground state.", "A partly filled 5f shell has several states in r²SCAN, and a calculation can end in one that is up to 0.1 eV per atom above the lowest, with another gap and another ranking of the magnetic orders.", "r²SCAN puts the filled 5f levels of plutonium too high and the empty ones too low, so the real gap may be much wider than r²SCAN's.", "r²SCAN can choose the wrong magnetic order, or give one to a crystal that really has none."], "caution": "The crystal's structure or ground state is in some doubt; see the notes after the results.", "values": {"filled_shells": {"Mn 3d": {"electrons_per_atom": 5.2, "centre_eV": -2.87, "lower_mark_eV": -4.8, "upper_mark_eV": -0.6}, "Pu 6d": {"electrons_per_atom": 1.7, "centre_eV": -3.19, "lower_mark_eV": -4.9, "upper_mark_eV": -1.0}, "Pu 5f": {"electrons_per_atom": 5.0, "centre_eV": -1.31, "lower_mark_eV": -3.0, "upper_mark_eV": -0.4}, "N 2p": {"electrons_per_atom": 4.1, "centre_eV": -3.07, "lower_mark_eV": -4.7, "upper_mark_eV": -1.1}}, "shares_within_0.3_eV_of_the_valence_band_top_percent": {"Pu 5f": 49, "N 2p": 23, "Mn 3d": 16, "Pu 6d": 5, "Sr 4d": 4, "the rest": 3}, "shares_within_0.3_eV_of_the_conduction_band_bottom_percent": {"Pu 5f": 81, "Pu 6d": 6, "N 2p": 5, "Mn 3d": 4, "Sr 4d": 2, "the rest": 2}, "shares_of_the_highest_filled_state_percent": {"Pu 5f": 54, "N 2p": 22, "Mn 3d": 14, "Sr 4d": 5, "Pu 6d": 2, "the rest": 3}, "shares_of_the_lowest_empty_state_percent": {"Pu 5f": 74, "Pu 6d": 9, "Mn 3d": 7, "N 2p": 4, "Sr 4d": 3, "the rest": 2}}, "structure": {"cell": {"a": 3.522, "b": 11.741, "c": 11.738}, "sites": [["Sr", "4c", 0, 0.0962, 0.25], ["Mn", "4c", 0, 0.8294, 0.25], ["Pu", "8f", 0, 0.3688, 0.0499], ["N", "4a", 0, 0, 0], ["N", "4c", 0, 0.4184, 0.25], ["N", "8f", 0, 0.2581, 0.6099]], "relaxed_in": "r²SCAN", "starting_structure": "a calculated one from the Alexandria database"}, "ground_state": {"method": "r²SCAN", "program": "our DFT code", "energy_above_hull_meV_per_atom": 46, "magnetic_order": "antiferromagnetic"}, "notes_on_the_results": {"notes": ["The remaining notes are on the crystal's structure and ground state.", "The ground state's moments on plutonium are the spins alone, without the orbital moments that spin–orbit coupling brings. The real moments on plutonium, and their order, may be quite different, or they may vanish.", "In its magnetic order, a distortion shifts atoms by up to 0.03 Å, which is averaged out in the structure that is given.", "The ground state's band edges weren't searched for again with spin–orbit coupling, so its gap with that may be too wide."]}, "run_times": {"this_property": ["Our DFT code, r²SCAN single point with density of states, 2 runs (32 atoms, 75 k-points, 400-point k-mesh for the density of states, spin-polarised): 6.8 to 8.1 min each on 16 vCPUs (Intel Xeon).", "Of these, the runs added for the analysis of the shells (methods run: r²SCAN) used 2.2 vCPU-hours.", "Of these, the runs added for the analysis of the band edges (methods run: r²SCAN) used 1.8 vCPU-hours.", "A calculation may also rest on runs that weren't added for it."]}}